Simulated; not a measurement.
{"formula": "LaNi3Cu2", "space_group": "P6/mmm", "property": "electric field gradients and quadrupole couplings", "method": {"name": "r²SCAN", "program": "our DFT code", "known_error": "In our tests on 74 crystals, 83 quadrupole couplings of various elements lay typically 10% from the measured ones, and within 25% four times in five, though small ones can be far off."}, "notes": ["The gradients are for atoms at rest. Vzz is the tensor's principal value of largest size. A coupling is the size of eQVzz/h, for the isotope's tabulated quadrupole moment Q (Stone, IAEA, INDC(NDS)-0833, 2021).", "The gradient at Ni is less sure than the known error says. In our repeats of gradients over 0.3 × 10²¹ V/m² that passed our other checks, our DFT code's and VASP's sizes differed by over a quarter at 17 of 48 sites of Ni and 12 of 44 of Ir, against 4% of all others."], "caution": "Some of these results are doubtful; see the notes after them.", "values": {"sites": {"La": {"Vzz_1e21_V_per_m2": 8.49, "asymmetry": 0.0, "isotope": "139La", "quadrupole_coupling_size_MHz": 42.3, "highest_NQR_line_MHz": 9.06}, "Ni": {"Vzz_1e21_V_per_m2": -3.59, "asymmetry": 0.96, "isotope": "61Ni", "quadrupole_coupling_size_MHz": 14.1, "highest_NQR_line_MHz": 8.04}, "Cu": {"Vzz_1e21_V_per_m2": -6.13, "asymmetry": 0.0, "Vzz_axis": "along c", "isotope": "63Cu", "quadrupole_coupling_size_MHz": 32.6, "highest_NQR_line_MHz": 16.3}}}, "structure": {"cell": {"a": 5.049, "c": 3.927}, "sites": [["La", "1a", 0, 0, 0], ["Ni", "3g", 0.5, 0, 0.5], ["Cu", "2c", "1/3", "2/3", 0]], "relaxed_in": "r²SCAN", "starting_structure": "a calculated one from the Materials Project"}, "ground_state": {"method": "r²SCAN", "program": "our DFT code", "energy_above_hull_meV_per_atom": 1, "magnetic_order": "none"}, "notes_on_the_results": {"notes": ["By Löwdin's projections, Cu's d orbitals hold 9.70 electrons, and dxy + dx²−y² − (dxz + dyz)/2 − dz² is +0.02, with z along the axis of Vzz. These counts move charge from anions to cations, so they compare only between sites with like neighbours, and to about 0.03 electron. A positive imbalance makes Vzz more positive, but uneven p orbitals, which aren't counted, often outweigh it.", "At La and Ni, a coarser mesh of k-points may change the gradient by up to a quarter, or by 0.04 × 10²¹ V/m² where it is small.", "Where the asymmetry is near 1, Vzz's sign and axis say little."]}, "run_times": {"this_property": ["Our DFT code, r²SCAN single point with electric field gradients, 2 runs (6 atoms): 26 s (2,704 k-points) and 44 s (5,376 k-points) on 4 vCPUs (AMD EPYC).", "Our DFT code, r²SCAN single point (6 atoms, 1,300 k-points): 20 s on 4 vCPUs (AMD EPYC).", "Together these used 6.0 vCPU-minutes."]}}